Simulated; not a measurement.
{"formula": "Si(NH2)2F2", "space_group": "C2/m", "property": "Bader charges", "method": {"name": "r²SCAN+rVV10, with Bader's analysis of the density", "program": "our DFT code", "known_error": "In our tests on over 100 crystals, our DFT code's and VASP's mean charges of an element differed by 0.01 e in the median, and by about 0.3 e at most, in perchlorates, where our DFT code's match a calculation with all the electrons."}, "notes": ["A Bader charge is not an oxidation state: in a salt it's usually smaller, and in an alloy it also counts how the atoms share the space.", "Our own script averages the atoms' charges, and gives any maximum of the density on a bond between two like atoms of a non-metal or metalloid to those atoms.", "The remaining notes are on the crystal's structure and ground state.", "The gap in r²SCAN+rVV10 is typically 20 to 30% too narrow, by our tests."], "structure": {"cell": {"a": 10.153, "b": 2.832, "c": 4.842, "beta": 106.04}, "sites": [["Si", "2a", 0, 0, 0], ["N", "4i", 0.3983, 0, 0.785], ["H", "4i", 0.2988, 0, 0.7913], ["H", "4i", 0.3987, 0, 0.5751], ["F", "4i", 0.1059, 0, 0.7838]], "relaxed_in": "r²SCAN+rVV10", "starting_structure": "a calculated one from the Open Quantum Materials Database"}, "values": {"mean_charges_e": {"Si": 3.28, "N": -1.65, "H": 0.44, "F": -0.88}, "mean_basin_volumes_Å3": {"Si": 2.7, "N": 13.1, "H": 2.9, "F": 13.1}}, "ground_state": {"method": "r²SCAN+rVV10", "program": "our DFT code", "energy_above_hull_meV_per_atom": 0, "magnetic_order": "none"}, "run_times": {"this_property": ["Our DFT code, r²SCAN+rVV10 single point with Bader charges (9 atoms, 600 k-points): 27 s on 4 vCPUs (Intel Xeon)."]}}